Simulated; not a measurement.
{"material": "amorphous Zr₀.₉Hf₀.₁O₂ on GaN", "family": "amorphous insulators on GaN and silicon carbide", "design": {"channel": "GaN", "host": "Zr", "guest": "Hf", "share": 0.1, "nitrogen": 0}, "what": "one periodic stack of amorphous Zr₀.₉Hf₀.₁O₂ and GaN(0001), with two interfaces", "formula": "Ga120Hf4Zr31H18N120O79", "method": "Quenched from the melt with the learned potential PET-MAD, and partly relaxed in r²SCAN with the channel's inner planes held. The barriers use this stack's line-up, HSE06 edges for the channel, and dielectric-dependent PBE0 edges for the vibrating glass. The channel is two mirrored halves, whose backs are capped with hydrogen and face each other across a gap.", "check_against_measurements": {"summary": "Barriers for holes were compared with 18 photoemission values from three groups, mostly of simple oxides on GaN. A change of insulator within one group's values was 0.63 eV off, against 1.03 eV for predicting no change, but among the metal oxides alone it was hardly better than predicting no change. Barriers for electrons failed the same check (1.6 eV off, no better than no change), and oxynitrides, the interface's own dipole and the other properties are unchecked.", "properties": {"barrier for holes": {"bar": "missed, with an error in a change of 0.63 eV, where 0.5 was allowed and predicting no change gives 1.03", "least_change_taken_as_resolved": "0.65 eV"}}, "failed": {"barrier for electrons": "an error in a change of 1.63 eV, against a bar of 0.50 and 1.60 for predicting no change"}}, "caveats": ["The hybrid's gaps of these glasses can miss those of real films by about 2 eV either way. Silica's is 9.9 eV against a measured 8.9 (Afanas'ev and Stesmans, 2000), and MgO's barriers on GaN are 2.3 eV for holes and 0.1 for electrons, against a measured 1.2 and 2.8 (Supardan and colleagues, 2019)."], "caution": "Some of these results are doubtful; see the notes after them.", "against_photoemission": "This very pair wasn't compared. In the check's ZrO₂ on GaN, the insulator's conduction edge over the channel's valence edge is 0.32 eV below one group's measured value, and the barrier for holes is 0.75 eV above one group's measured value. This design may miss by another amount.", "quench_ps": 13.8, "barriers_ev": {"electrons": 0.959, "holes": 1.463}, "r2scan_gap_at_one_k_point_ev": 2.311, "largest_force_left_ev_angstrom": 0.101, "structure_from_learned_potential": {"lattice_angstrom": [[9.567, 5.524, 0.0], [-9.567, 5.524, 0.0], [0.0, 0.0, 44.495]], "sites_fractional": [["Ga", 0.0065, 0.4995, 0.6329], ["Ga", 0.1674, 0.831, 0.6322], ["Ga", 0.001, 0.9935, 0.6305], ["Ga", 0.1692, 0.3292, 0.6309], ["Ga", 0.3366, 0.6653, 0.6307], ["Ga", 0.3346, 0.1634, 0.6297], ["Ga", 0.5003, 0.4931, 0.6313], ["Ga", 0.6691, 0.83, 0.6309], ["Ga", 0.5081, 0.9992, 0.633], ["Ga", 0.669, 0.3287, 0.627], ["Ga", 0.8356, 0.6584, 0.6299], ["Ga", 0.8363, 0.1653, 0.6302], ["N", 0.1701, 0.6656, 0.6171], ["N", 0.3379, 0.9957, 0.6181], ["N", 0.1656, 0.1618, 0.6158], ["N", 0.3354, 0.4976, 0.6168], ["N", 0.5027, 0.8311, 0.6166], ["N", 0.5005, 0.3308, 0.6151], ["N", 0.6678, 0.6619, 0.6172], ["N", 0.8342, 0.9968, 0.6166], ["N", 0.6694, 0.1611, 0.6153], ["N", 0.8408, 0.4958, 0.6155], ["N", 0.002, 0.8272, 0.6156], ["N", 0.0033, 0.3326, 0.6169], ["Ga", 0.1667, 0.6664, 0.573], ["Ga", 0.3341, 0.9987, 0.5732], ["Ga", 0.1661, 0.166, 0.5723], ["Ga", 0.3337, 0.4998, 0.5726], ["Ga", 0.5004, 0.8334, 0.5727], ["Ga", 0.4996, 0.3334, 0.5718], ["Ga", 0.6667, 0.666, 0.5727], ["Ga", 0.8335, 0.9996, 0.5726], ["Ga", 0.6668, 0.165, 0.5719], ["Ga", 0.8353, 0.5, 0.572], ["Ga", 0.0007, 0.8326, 0.5723], ["Ga", 0.0005, 0.3339, 0.5728], ["N", 0.0, 0.5, 0.5578], ["N", 0.1667, 0.8333, 0.5578], ["N", 0.0, 0.0, 0.5578], ["N", 0.1667, 0.3333, 0.5578], ["N", 0.3333, 0.6667, 0.5578], ["N", 0.3333, 0.1667, 0.5578], ["N", 0.5, 0.5, 0.5578], ["N", 0.6667, 0.8333, 0.5578], ["N", 0.5, 0.0, 0.5578], ["N", 0.6667, 0.3333, 0.5578], ["N", 0.8333, 0.6667, 0.5578], ["N", 0.8333, 0.1667, 0.5578], ["Ga", 0.0, 0.5, 0.5138], ["Ga", 0.1667, 0.8333, 0.5138], ["Ga", 0.0, 0.0, 0.5138], ["Ga", 0.1667, 0.3333, 0.5138], ["Ga", 0.3333, 0.6667, 0.5138], ["Ga", 0.3333, 0.1667, 0.5138], ["Ga", 0.5, 0.5, 0.5138], ["Ga", 0.6667, 0.8333, 0.5138], ["Ga", 0.5, 0.0, 0.5138], ["Ga", 0.6667, 0.3333, 0.5138], ["Ga", 0.8333, 0.6667, 0.5138], ["Ga", 0.8333, 0.1667, 0.5138], ["N", 0.1667, 0.6667, 0.4994], ["N", 0.3333, 1.0, 0.4994], ["N", 0.1667, 0.1667, 0.4994], ["N", 0.3333, 0.5, 0.4994], ["N", 0.5, 0.8333, 0.4994], ["N", 0.5, 0.3333, 0.4994], ["N", 0.6667, 0.6667, 0.4994], ["N", 0.8333, 1.0, 0.4994], ["N", 0.6667, 0.1667, 0.4994], ["N", 0.8333, 0.5, 0.4994], ["N", 0.0, 0.8333, 0.4994], ["N", 1.0, 0.3333, 0.4994], ["Ga", 0.1667, 0.6667, 0.4555], ["Ga", 0.3333, 1.0, 0.4555], ["Ga", 0.1667, 0.1667, 0.4555], ["Ga", 0.3333, 0.5, 0.4555], ["Ga", 0.5, 0.8333, 0.4555], ["Ga", 0.5, 0.3333, 0.4555], ["Ga", 0.6667, 0.6667, 0.4555], ["Ga", 0.8333, 1.0, 0.4555], ["Ga", 0.6667, 0.1667, 0.4555], ["Ga", 0.8333, 0.5, 0.4555], ["Ga", 0.0, 0.8333, 0.4555], ["Ga", 1.0, 0.3333, 0.4555], ["N", 0.0, 0.5, 0.4411], ["N", 0.1667, 0.8333, 0.4411], ["N", 0.0, 0.0, 0.4411], ["N", 0.1667, 0.3333, 0.4411], ["N", 0.3333, 0.6667, 0.4411], ["N", 0.3333, 0.1667, 0.4411], ["N", 0.5, 0.5, 0.4411], ["N", 0.6667, 0.8333, 0.4411], ["N", 0.5, 0.0, 0.4411], ["N", 0.6667, 0.3333, 0.4411], ["N", 0.8333, 0.6667, 0.4411], ["N", 0.8333, 0.1667, 0.4411], ["Ga", 0.0, 0.5, 0.3971], ["Ga", 0.1667, 0.8333, 0.3971], ["Ga", 0.0, 0.0, 0.3971], ["Ga", 0.1667, 0.3333, 0.3971], ["Ga", 0.3333, 0.6667, 0.3971], ["Ga", 0.3333, 0.1667, 0.3971], ["Ga", 0.5, 0.5, 0.3971], ["Ga", 0.6667, 0.8333, 0.3971], ["Ga", 0.5, 0.0, 0.3971], ["Ga", 0.6667, 0.3333, 0.3971], ["Ga", 0.8333, 0.6667, 0.3971], ["Ga", 0.8333, 0.1667, 0.3971], ["N", 0.1667, 0.6667, 0.3827], ["N", 0.3333, 1.0, 0.3827], ["N", 0.1667, 0.1667, 0.3827], ["N", 0.3333, 0.5, 0.3827], ["N", 0.5, 0.8333, 0.3827], ["N", 0.5, 0.3333, 0.3827], ["N", 0.6667, 0.6667, 0.3827], ["N", 0.8333, 1.0, 0.3827], ["N", 0.6667, 0.1667, 0.3827], ["N", 0.8333, 0.5, 0.3827], ["N", 0.0, 0.8333, 0.3827], ["N", 1.0, 0.3333, 0.3827], ["H", 0.3333, 1.0, 0.3598], ["H", 0.1667, 0.1667, 0.3598], ["H", 0.3333, 0.5, 0.3598], ["H", 0.5, 0.8333, 0.3598], ["H", 0.6667, 0.6667, 0.3598], ["H", 0.6667, 0.1667, 0.3598], ["H", 0.8333, 0.5, 0.3598], ["H", 0.0, 0.8333, 0.3598], ["H", 1.0, 0.3333, 0.3598], ["Ga", 0.9963, 0.5001, 0.9988], ["Ga", 0.163, 0.8354, 0.0], ["Ga", 0.9959, 0.0013, 0.0007], ["Ga", 0.1646, 0.3342, 0.0026], ["Ga", 0.3278, 0.6644, 0.0003], ["Ga", 0.3267, 0.1688, 0.9997], ["Ga", 0.4989, 0.5029, 0.0018], ["Ga", 0.6624, 0.8377, 0.9997], ["Ga", 0.4921, 0.0025, 0.9992], ["Ga", 0.6589, 0.3298, 0.9998], ["Ga", 0.8341, 0.6686, 0.0001], ["Ga", 0.8288, 0.1673, 0.9997], ["N", 0.1626, 0.6667, 0.014], ["N", 0.3278, 0.0025, 0.0141], ["N", 0.1628, 0.167, 0.0156], ["N", 0.3322, 0.5015, 0.0156], ["N", 0.493, 0.8348, 0.0137], ["N", 0.4943, 0.3335, 0.0147], ["N", 0.6683, 0.6726, 0.0142], ["N", 0.8285, 0.0006, 0.0145], ["N", 0.6605, 0.1658, 0.0145], ["N", 0.8291, 0.4978, 0.0136], ["N", 0.9965, 0.8342, 0.0146], ["N", 0.9954, 0.3344, 0.0141], ["Ga", 0.166, 0.6665, 0.058], ["Ga", 0.3329, 0.0004, 0.058], ["Ga", 0.1666, 0.1664, 0.0588], ["Ga", 0.3335, 0.5004, 0.059], ["Ga", 0.4991, 0.8337, 0.0579], ["Ga", 0.4992, 0.333, 0.0584], ["Ga", 0.6676, 0.6682, 0.0582], ["Ga", 0.8327, 0.0001, 0.0582], ["Ga", 0.6658, 0.1664, 0.0581], ["Ga", 0.8329, 0.4994, 0.0579], ["Ga", 0.9997, 0.8335, 0.0583], ["Ga", 0.9989, 0.3335, 0.0582], ["N", 0.0, 0.5, 0.0728], ["N", 0.1667, 0.8333, 0.0728], ["N", 0.0, 0.0, 0.0728], ["N", 0.1667, 0.3333, 0.0728], ["N", 0.3333, 0.6667, 0.0728], ["N", 0.3333, 0.1667, 0.0728], ["N", 0.5, 0.5, 0.0728], ["N", 0.6667, 0.8333, 0.0728], ["N", 0.5, 0.0, 0.0728], ["N", 0.6667, 0.3333, 0.0728], ["N", 0.8333, 0.6667, 0.0728], ["N", 0.8333, 0.1667, 0.0728], ["Ga", 0.0, 0.5, 0.1167], ["Ga", 0.1667, 0.8333, 0.1167], ["Ga", 0.0, 0.0, 0.1167], ["Ga", 0.1667, 0.3333, 0.1167], ["Ga", 0.3333, 0.6667, 0.1167], ["Ga", 0.3333, 0.1667, 0.1167], ["Ga", 0.5, 0.5, 0.1167], ["Ga", 0.6667, 0.8333, 0.1167], ["Ga", 0.5, 0.0, 0.1167], ["Ga", 0.6667, 0.3333, 0.1167], ["Ga", 0.8333, 0.6667, 0.1167], ["Ga", 0.8333, 0.1667, 0.1167], ["N", 0.1667, 0.6667, 0.1311], ["N", 0.3333, 1.0, 0.1311], ["N", 0.1667, 0.1667, 0.1311], ["N", 0.3333, 0.5, 0.1311], ["N", 0.5, 0.8333, 0.1311], ["N", 0.5, 0.3333, 0.1311], ["N", 0.6667, 0.6667, 0.1311], ["N", 0.8333, 1.0, 0.1311], ["N", 0.6667, 0.1667, 0.1311], ["N", 0.8333, 0.5, 0.1311], ["N", 0.0, 0.8333, 0.1311], ["N", 1.0, 0.3333, 0.1311], ["Ga", 0.1667, 0.6667, 0.1751], ["Ga", 0.3333, 1.0, 0.1751], ["Ga", 0.1667, 0.1667, 0.1751], ["Ga", 0.3333, 0.5, 0.1751], ["Ga", 0.5, 0.8333, 0.1751], ["Ga", 0.5, 0.3333, 0.1751], ["Ga", 0.6667, 0.6667, 0.1751], ["Ga", 0.8333, 1.0, 0.1751], ["Ga", 0.6667, 0.1667, 0.1751], ["Ga", 0.8333, 0.5, 0.1751], ["Ga", 0.0, 0.8333, 0.1751], ["Ga", 1.0, 0.3333, 0.1751], ["N", 0.0, 0.5, 0.1895], ["N", 0.1667, 0.8333, 0.1895], ["N", 0.0, 0.0, 0.1895], ["N", 0.1667, 0.3333, 0.1895], ["N", 0.3333, 0.6667, 0.1895], ["N", 0.3333, 0.1667, 0.1895], ["N", 0.5, 0.5, 0.1895], ["N", 0.6667, 0.8333, 0.1895], ["N", 0.5, 0.0, 0.1895], ["N", 0.6667, 0.3333, 0.1895], ["N", 0.8333, 0.6667, 0.1895], ["N", 0.8333, 0.1667, 0.1895], ["Ga", 0.0, 0.5, 0.2335], ["Ga", 0.1667, 0.8333, 0.2335], ["Ga", 0.0, 0.0, 0.2335], ["Ga", 0.1667, 0.3333, 0.2335], ["Ga", 0.3333, 0.6667, 0.2335], ["Ga", 0.3333, 0.1667, 0.2335], ["Ga", 0.5, 0.5, 0.2335], ["Ga", 0.6667, 0.8333, 0.2335], ["Ga", 0.5, 0.0, 0.2335], ["Ga", 0.6667, 0.3333, 0.2335], ["Ga", 0.8333, 0.6667, 0.2335], ["Ga", 0.8333, 0.1667, 0.2335], ["N", 0.1667, 0.6667, 0.2479], ["N", 0.3333, 1.0, 0.2479], ["N", 0.1667, 0.1667, 0.2479], ["N", 0.3333, 0.5, 0.2479], ["N", 0.5, 0.8333, 0.2479], ["N", 0.5, 0.3333, 0.2479], ["N", 0.6667, 0.6667, 0.2479], ["N", 0.8333, 1.0, 0.2479], ["N", 0.6667, 0.1667, 0.2479], ["N", 0.8333, 0.5, 0.2479], ["N", 0.0, 0.8333, 0.2479], ["N", 1.0, 0.3333, 0.2479], ["H", 0.3333, 1.0, 0.2708], ["H", 0.1667, 0.1667, 0.2708], ["H", 0.3333, 0.5, 0.2708], ["H", 0.5, 0.8333, 0.2708], ["H", 0.6667, 0.6667, 0.2708], ["H", 0.6667, 0.1667, 0.2708], ["H", 0.8333, 0.5, 0.2708], ["H", 0.0, 0.8333, 0.2708], ["H", 1.0, 0.3333, 0.2708], ["Zr", 0.698, 0.3172, 0.8776], ["O", 0.8306, 0.6253, 0.6709], ["O", 0.9917, 0.827, 0.8366], ["O", 0.1471, 0.8073, 0.6742], ["O", 0.0648, 0.2896, 0.909], ["Zr", 0.053, 0.0932, 0.7506], ["Zr", 0.1306, 0.1664, 0.9338], ["O", 0.0141, 0.5132, 0.9561], ["O", 0.5998, 0.0455, 0.7365], ["O", 0.5469, 0.4603, 0.7927], ["O", 0.4873, 0.8219, 0.9049], ["O", 0.3424, 0.662, 0.7297], ["Zr", 0.4326, 0.4202, 0.8832], ["O", 0.6165, 0.4992, 0.8525], ["O", 0.5076, 0.2922, 0.7207], ["O", 0.0389, 0.3321, 0.843], ["Zr", 0.412, 0.0983, 0.7425], ["O", 0.8763, 0.1562, 0.73], ["O", 0.8034, 0.0225, 0.8413], ["O", 0.5972, 0.2102, 0.7787], ["O", 0.595, 0.1407, 0.9058], ["O", 0.6111, 0.8093, 0.7313], ["O", 0.6654, 0.3214, 0.6672], ["O", 0.3213, 0.6274, 0.9589], ["O", 0.1717, 0.651, 0.908], ["Zr", 0.9446, 0.799, 0.6976], ["O", 0.0922, 0.4851, 0.7339], ["O", 0.3336, 0.4975, 0.9084], ["O", 0.1658, 0.3358, 0.9612], ["O", 0.9305, 0.9202, 0.73], ["O", 0.8662, 0.3634, 0.7887], ["Zr", 0.4916, 0.67, 0.933], ["Zr", 0.9392, 0.1616, 0.8744], ["Zr", 0.6942, 0.4384, 0.7001], ["O", 0.7157, 0.6343, 0.7181], ["Zr", 0.1623, 0.8616, 0.8027], ["O", 0.1723, 0.4717, 0.7969], ["Zr", 0.834, 0.6575, 0.8635], ["O", 0.3473, 0.8402, 0.7945], ["O", 0.8447, 0.2791, 0.8799], ["Hf", 0.6815, 0.3925, 0.8033], ["O", 0.5551, 0.0047, 0.6734], ["Hf", 0.6302, 0.6154, 0.7584], ["O", 0.7365, 0.7685, 0.8498], ["O", 0.2417, 0.1118, 0.7308], ["Hf", 0.6517, 0.0247, 0.9342], ["O", 0.8459, 0.6485, 0.9578], ["O", 0.6295, 0.8452, 0.958], ["Zr", 0.6332, 0.878, 0.866], ["Hf", 0.0128, 0.3244, 0.6985], ["Zr", 0.7683, 0.1588, 0.7679], ["O", 0.7995, 0.1545, 0.9594], ["Zr", 0.422, 0.1314, 0.9257], ["O", 0.7235, 0.7549, 0.7932], ["Zr", 0.6709, 0.5005, 0.9363], ["O", 0.4667, 0.6881, 0.8518], ["O", 0.2853, 0.9532, 0.9], ["O", 0.4368, 0.4925, 0.7316], ["O", 0.0446, 0.5024, 0.6754], ["O", 0.5311, 0.5365, 0.9608], ["Zr", 0.8872, 0.9272, 0.8137], ["O", 0.3528, 0.4072, 0.8412], ["Zr", 0.6957, 0.0049, 0.6988], ["O", 0.2728, 0.9564, 0.8416], ["Zr", 0.9426, 0.5308, 0.7537], ["O", 0.5952, 0.2369, 0.8374], ["Zr", 0.1524, 0.4755, 0.9311], ["O", 0.603, 0.6054, 0.9053], ["O", 0.4865, 0.4848, 0.6742], ["O", 0.8119, 0.5217, 0.9003], ["O", 0.8535, 0.1689, 0.6727], ["O", 0.0802, 0.1059, 0.8419], ["Zr", 0.325, 0.2913, 0.7009], ["O", 0.334, 0.0545, 0.7852], ["O", 0.6259, 0.3281, 0.959], ["O", 0.2836, 0.1926, 0.8968], ["O", 0.7597, 0.0086, 0.899], ["O", 0.1471, 0.8274, 0.959], ["O", 0.1511, 0.2913, 0.7259], ["O", 0.1688, 0.3272, 0.6727], ["O", 0.6194, 0.9895, 0.7916], ["Zr", 0.5448, 0.6102, 0.8232], ["O", 0.5394, 0.3356, 0.9049], ["Zr", 0.464, 0.8338, 0.7584], ["O", 0.3466, 0.6751, 0.6733], ["Zr", 0.1335, 0.9851, 0.8733], ["O", 0.0563, 0.6528, 0.7908], ["O", 0.9992, 0.7869, 0.8931], ["Zr", 0.1946, 0.6929, 0.7023], ["O", 0.8448, 0.502, 0.8377], ["O", 0.8144, 0.382, 0.7237], ["O", 0.658, 0.8232, 0.6735], ["O", 0.2242, 0.2806, 0.7775], ["O", 0.3215, 0.1722, 0.67], ["Zr", 0.4827, 0.0411, 0.8135], ["Zr", 0.3139, 0.8089, 0.8755], ["O", 0.9202, 0.0995, 0.7855], ["Zr", 0.1743, 0.2952, 0.8189], ["O", 0.9791, 0.9477, 0.67], ["Zr", 0.0286, 0.6901, 0.931], ["O", 0.0538, 0.955, 0.7854], ["O", 0.4815, 0.0195, 0.9571], ["O", 0.3321, 0.8868, 0.7322], ["O", 0.1656, 0.6717, 0.8476], ["O", 0.4565, 0.6374, 0.7808], ["O", 0.3092, 0.1695, 0.9574], ["O", 0.7744, 0.5429, 0.7689], ["Zr", 0.4983, 0.657, 0.6978], ["O", 0.0134, 0.0383, 0.8973], ["Zr", 0.2609, 0.4714, 0.7563], ["Zr", 0.04, 0.5055, 0.8238], ["O", 0.5012, 0.9459, 0.8526], ["O", 0.0041, 0.0218, 0.9602], ["O", 0.0283, 0.6958, 0.7253]]}, "structure_after_r2scan": {"lattice_angstrom": [[9.567, 5.524, 0.0], [-9.567, 5.524, 0.0], [0.0, 0.0, 44.495]], "sites_fractional": [["Ga", 0.0068, 0.5011, 0.6327], ["Ga", 0.1673, 0.8322, 0.6319], ["Ga", 0.0006, 0.9944, 0.6302], ["Ga", 0.1684, 0.3302, 0.6307], ["Ga", 0.3363, 0.6667, 0.6307], ["Ga", 0.3346, 0.1653, 0.6298], ["Ga", 0.4999, 0.4951, 0.6312], ["Ga", 0.6691, 0.8318, 0.6308], ["Ga", 0.508, 0.0005, 0.6325], ["Ga", 0.6687, 0.3304, 0.6272], ["Ga", 0.8356, 0.6595, 0.6299], ["Ga", 0.8367, 0.1674, 0.63], ["N", 0.1701, 0.6669, 0.617], ["N", 0.3379, 0.9977, 0.618], ["N", 0.1654, 0.1629, 0.6158], ["N", 0.335, 0.4989, 0.6167], ["N", 0.5027, 0.8322, 0.6165], ["N", 0.5007, 0.3326, 0.6152], ["N", 0.6679, 0.6635, 0.6172], ["N", 0.8343, 0.9986, 0.6165], ["N", 0.6697, 0.1632, 0.6153], ["N", 0.8405, 0.4968, 0.6156], ["N", 0.0015, 0.8279, 0.6155], ["N", 0.0034, 0.3342, 0.6167], ["Ga", 0.1667, 0.6666, 0.5729], ["Ga", 0.3341, 0.9992, 0.5732], ["Ga", 0.1661, 0.1662, 0.5723], ["Ga", 0.3336, 0.5, 0.5726], ["Ga", 0.5003, 0.8336, 0.5727], ["Ga", 0.4996, 0.3336, 0.5718], ["Ga", 0.6667, 0.6662, 0.5727], ["Ga", 0.8334, 0.9998, 0.5725], ["Ga", 0.6668, 0.1653, 0.572], ["Ga", 0.8354, 0.5001, 0.5721], ["Ga", 0.0006, 0.8326, 0.5722], ["Ga", 0.0004, 0.3341, 0.5727], ["N", 0.0, 0.5, 0.5578], ["N", 0.1667, 0.8333, 0.5578], ["N", 0.0, 0.0, 0.5578], ["N", 0.1667, 0.3333, 0.5578], ["N", 0.3333, 0.6667, 0.5578], ["N", 0.3333, 0.1667, 0.5578], ["N", 0.5, 0.5, 0.5578], ["N", 0.6667, 0.8333, 0.5578], ["N", 0.5, 0.0, 0.5578], ["N", 0.6667, 0.3333, 0.5578], ["N", 0.8333, 0.6667, 0.5578], ["N", 0.8333, 0.1667, 0.5578], ["Ga", 0.0, 0.5, 0.5138], ["Ga", 0.1667, 0.8333, 0.5138], ["Ga", 0.0, 0.0, 0.5138], ["Ga", 0.1667, 0.3333, 0.5138], ["Ga", 0.3333, 0.6667, 0.5138], ["Ga", 0.3333, 0.1667, 0.5138], ["Ga", 0.5, 0.5, 0.5138], ["Ga", 0.6667, 0.8333, 0.5138], ["Ga", 0.5, 0.0, 0.5138], ["Ga", 0.6667, 0.3333, 0.5138], ["Ga", 0.8333, 0.6667, 0.5138], ["Ga", 0.8333, 0.1667, 0.5138], ["N", 0.1667, 0.6667, 0.4994], ["N", 0.3333, 1.0, 0.4994], ["N", 0.1667, 0.1667, 0.4994], ["N", 0.3333, 0.5, 0.4994], ["N", 0.5, 0.8333, 0.4994], ["N", 0.5, 0.3333, 0.4994], ["N", 0.6667, 0.6667, 0.4994], ["N", 0.8333, 1.0, 0.4994], ["N", 0.6667, 0.1667, 0.4994], ["N", 0.8333, 0.5, 0.4994], ["N", 0.0, 0.8333, 0.4994], ["N", 1.0, 0.3333, 0.4994], ["Ga", 0.1667, 0.6667, 0.4555], ["Ga", 0.3333, 1.0, 0.4555], ["Ga", 0.1667, 0.1667, 0.4555], ["Ga", 0.3333, 0.5, 0.4555], ["Ga", 0.5, 0.8333, 0.4555], ["Ga", 0.5, 0.3333, 0.4555], ["Ga", 0.6667, 0.6667, 0.4555], ["Ga", 0.8333, 1.0, 0.4555], ["Ga", 0.6667, 0.1667, 0.4555], ["Ga", 0.8333, 0.5, 0.4555], ["Ga", 0.0, 0.8333, 0.4555], ["Ga", 1.0, 0.3333, 0.4555], ["N", 0.0, 0.5, 0.4411], ["N", 0.1667, 0.8333, 0.4411], ["N", 0.0, 0.0, 0.4411], ["N", 0.1667, 0.3333, 0.4411], ["N", 0.3333, 0.6667, 0.4411], ["N", 0.3333, 0.1667, 0.4411], ["N", 0.5, 0.5, 0.4411], ["N", 0.6667, 0.8333, 0.4411], ["N", 0.5, 0.0, 0.4411], ["N", 0.6667, 0.3333, 0.4411], ["N", 0.8333, 0.6667, 0.4411], ["N", 0.8333, 0.1667, 0.4411], ["Ga", 0.0, 0.5, 0.3971], ["Ga", 0.1667, 0.8333, 0.3971], ["Ga", 0.0, 0.0, 0.3971], ["Ga", 0.1667, 0.3333, 0.3971], ["Ga", 0.3333, 0.6667, 0.3971], ["Ga", 0.3333, 0.1667, 0.3971], ["Ga", 0.5, 0.5, 0.3971], ["Ga", 0.6667, 0.8333, 0.3971], ["Ga", 0.5, 0.0, 0.3971], ["Ga", 0.6667, 0.3333, 0.3971], ["Ga", 0.8333, 0.6667, 0.3971], ["Ga", 0.8333, 0.1667, 0.3971], ["N", 0.1667, 0.6667, 0.3827], ["N", 0.3333, 1.0, 0.3827], ["N", 0.1667, 0.1667, 0.3827], ["N", 0.3333, 0.5, 0.3827], ["N", 0.5, 0.8333, 0.3827], ["N", 0.5, 0.3333, 0.3827], ["N", 0.6667, 0.6667, 0.3827], ["N", 0.8333, 1.0, 0.3827], ["N", 0.6667, 0.1667, 0.3827], ["N", 0.8333, 0.5, 0.3827], ["N", 0.0, 0.8333, 0.3827], ["N", 1.0, 0.3333, 0.3827], ["H", 0.3333, 1.0, 0.3598], ["H", 0.1667, 0.1667, 0.3598], ["H", 0.3333, 0.5, 0.3598], ["H", 0.5, 0.8333, 0.3598], ["H", 0.6667, 0.6667, 0.3598], ["H", 0.6667, 0.1667, 0.3598], ["H", 0.8333, 0.5, 0.3598], ["H", 0.0, 0.8333, 0.3598], ["H", 1.0, 0.3333, 0.3598], ["Ga", 0.9985, 0.5018, 0.9984], ["Ga", 0.1651, 0.8366, 0.9997], ["Ga", 0.9978, 0.0028, 0.0003], ["Ga", 0.1664, 0.3356, 0.0023], ["Ga", 0.3302, 0.6659, 0.0001], ["Ga", 0.3285, 0.17, 0.9995], ["Ga", 0.5008, 0.5044, 0.0016], ["Ga", 0.6646, 0.8394, 0.9996], ["Ga", 0.494, 0.0041, 0.9989], ["Ga", 0.661, 0.3315, 0.9997], ["Ga", 0.8361, 0.6699, 0.9999], ["Ga", 0.8307, 0.1691, 0.9996], ["N", 0.1647, 0.6681, 0.0138], ["N", 0.3298, 0.0038, 0.0139], ["N", 0.1647, 0.1684, 0.0154], ["N", 0.3342, 0.5029, 0.0154], ["N", 0.4952, 0.8363, 0.0135], ["N", 0.496, 0.3349, 0.0145], ["N", 0.6704, 0.6742, 0.014], ["N", 0.8306, 0.0024, 0.0143], ["N", 0.6623, 0.1672, 0.0144], ["N", 0.8313, 0.4995, 0.0135], ["N", 0.9988, 0.8359, 0.0144], ["N", 0.9976, 0.3362, 0.014], ["Ga", 0.1663, 0.6667, 0.0579], ["Ga", 0.3331, 0.0006, 0.058], ["Ga", 0.1668, 0.1666, 0.0587], ["Ga", 0.3336, 0.5005, 0.0589], ["Ga", 0.4993, 0.834, 0.0578], ["Ga", 0.4992, 0.333, 0.0583], ["Ga", 0.668, 0.6684, 0.0582], ["Ga", 0.833, 0.0003, 0.0581], ["Ga", 0.6659, 0.1666, 0.058], ["Ga", 0.8332, 0.4996, 0.0578], ["Ga", 0.9998, 0.8337, 0.0582], ["Ga", 0.9991, 0.3338, 0.0581], ["N", 0.0, 0.5, 0.0728], ["N", 0.1667, 0.8333, 0.0728], ["N", 0.0, 0.0, 0.0728], ["N", 0.1667, 0.3333, 0.0728], ["N", 0.3333, 0.6667, 0.0728], ["N", 0.3333, 0.1667, 0.0728], ["N", 0.5, 0.5, 0.0728], ["N", 0.6667, 0.8333, 0.0728], ["N", 0.5, 0.0, 0.0728], ["N", 0.6667, 0.3333, 0.0728], ["N", 0.8333, 0.6667, 0.0728], ["N", 0.8333, 0.1667, 0.0728], ["Ga", 0.0, 0.5, 0.1167], ["Ga", 0.1667, 0.8333, 0.1167], ["Ga", 0.0, 0.0, 0.1167], ["Ga", 0.1667, 0.3333, 0.1167], ["Ga", 0.3333, 0.6667, 0.1167], ["Ga", 0.3333, 0.1667, 0.1167], ["Ga", 0.5, 0.5, 0.1167], ["Ga", 0.6667, 0.8333, 0.1167], ["Ga", 0.5, 0.0, 0.1167], ["Ga", 0.6667, 0.3333, 0.1167], ["Ga", 0.8333, 0.6667, 0.1167], ["Ga", 0.8333, 0.1667, 0.1167], ["N", 0.1667, 0.6667, 0.1311], ["N", 0.3333, 1.0, 0.1311], ["N", 0.1667, 0.1667, 0.1311], ["N", 0.3333, 0.5, 0.1311], ["N", 0.5, 0.8333, 0.1311], ["N", 0.5, 0.3333, 0.1311], ["N", 0.6667, 0.6667, 0.1311], ["N", 0.8333, 1.0, 0.1311], ["N", 0.6667, 0.1667, 0.1311], ["N", 0.8333, 0.5, 0.1311], ["N", 0.0, 0.8333, 0.1311], ["N", 1.0, 0.3333, 0.1311], ["Ga", 0.1667, 0.6667, 0.1751], ["Ga", 0.3333, 1.0, 0.1751], ["Ga", 0.1667, 0.1667, 0.1751], ["Ga", 0.3333, 0.5, 0.1751], ["Ga", 0.5, 0.8333, 0.1751], ["Ga", 0.5, 0.3333, 0.1751], ["Ga", 0.6667, 0.6667, 0.1751], ["Ga", 0.8333, 1.0, 0.1751], ["Ga", 0.6667, 0.1667, 0.1751], ["Ga", 0.8333, 0.5, 0.1751], ["Ga", 0.0, 0.8333, 0.1751], ["Ga", 1.0, 0.3333, 0.1751], ["N", 0.0, 0.5, 0.1895], ["N", 0.1667, 0.8333, 0.1895], ["N", 0.0, 0.0, 0.1895], ["N", 0.1667, 0.3333, 0.1895], ["N", 0.3333, 0.6667, 0.1895], ["N", 0.3333, 0.1667, 0.1895], ["N", 0.5, 0.5, 0.1895], ["N", 0.6667, 0.8333, 0.1895], ["N", 0.5, 0.0, 0.1895], ["N", 0.6667, 0.3333, 0.1895], ["N", 0.8333, 0.6667, 0.1895], ["N", 0.8333, 0.1667, 0.1895], ["Ga", 0.0, 0.5, 0.2335], ["Ga", 0.1667, 0.8333, 0.2335], ["Ga", 0.0, 0.0, 0.2335], ["Ga", 0.1667, 0.3333, 0.2335], ["Ga", 0.3333, 0.6667, 0.2335], ["Ga", 0.3333, 0.1667, 0.2335], ["Ga", 0.5, 0.5, 0.2335], ["Ga", 0.6667, 0.8333, 0.2335], ["Ga", 0.5, 0.0, 0.2335], ["Ga", 0.6667, 0.3333, 0.2335], ["Ga", 0.8333, 0.6667, 0.2335], ["Ga", 0.8333, 0.1667, 0.2335], ["N", 0.1667, 0.6667, 0.2479], ["N", 0.3333, 1.0, 0.2479], ["N", 0.1667, 0.1667, 0.2479], ["N", 0.3333, 0.5, 0.2479], ["N", 0.5, 0.8333, 0.2479], ["N", 0.5, 0.3333, 0.2479], ["N", 0.6667, 0.6667, 0.2479], ["N", 0.8333, 1.0, 0.2479], ["N", 0.6667, 0.1667, 0.2479], ["N", 0.8333, 0.5, 0.2479], ["N", 0.0, 0.8333, 0.2479], ["N", 1.0, 0.3333, 0.2479], ["H", 0.3333, 1.0, 0.2708], ["H", 0.1667, 0.1667, 0.2708], ["H", 0.3333, 0.5, 0.2708], ["H", 0.5, 0.8333, 0.2708], ["H", 0.6667, 0.6667, 0.2708], ["H", 0.6667, 0.1667, 0.2708], ["H", 0.8333, 0.5, 0.2708], ["H", 0.0, 0.8333, 0.2708], ["H", 1.0, 0.3333, 0.2708], ["Zr", 0.7011, 0.3221, 0.8776], ["O", 0.8314, 0.6278, 0.6709], ["O", 0.9932, 0.8332, 0.8365], ["O", 0.1487, 0.8106, 0.6737], ["O", 0.0714, 0.2953, 0.9086], ["Zr", 0.0538, 0.1001, 0.7506], ["Zr", 0.134, 0.1695, 0.9337], ["O", 0.0185, 0.5168, 0.9559], ["O", 0.6021, 0.052, 0.7362], ["O", 0.5515, 0.4694, 0.7931], ["O", 0.4932, 0.8267, 0.9046], ["O", 0.345, 0.6696, 0.7297], ["Zr", 0.436, 0.4245, 0.8831], ["O", 0.6178, 0.5063, 0.8528], ["O", 0.5092, 0.2995, 0.7205], ["O", 0.0405, 0.3386, 0.8428], ["Zr", 0.4128, 0.1057, 0.7422], ["O", 0.8782, 0.1604, 0.7299], ["O", 0.8065, 0.0307, 0.8411], ["O", 0.5978, 0.2176, 0.7784], ["O", 0.5986, 0.1444, 0.9057], ["O", 0.6123, 0.8154, 0.7314], ["O", 0.6658, 0.3269, 0.6674], ["O", 0.3267, 0.6321, 0.9587], ["O", 0.1744, 0.6538, 0.9077], ["Zr", 0.9433, 0.8021, 0.6976], ["O", 0.0958, 0.4937, 0.7335], ["O", 0.3391, 0.5038, 0.9082], ["O", 0.1691, 0.3384, 0.961], ["O", 0.9352, 0.9268, 0.7299], ["O", 0.8675, 0.3703, 0.7885], ["Zr", 0.4973, 0.6752, 0.9329], ["Zr", 0.9436, 0.1686, 0.8744], ["Zr", 0.6973, 0.4436, 0.7004], ["O", 0.7126, 0.6411, 0.717], ["Zr", 0.1627, 0.8679, 0.8025], ["O", 0.1732, 0.4786, 0.7967], ["Zr", 0.8362, 0.6643, 0.8636], ["O", 0.3479, 0.8463, 0.7941], ["O", 0.8486, 0.2859, 0.8797], ["Hf", 0.6835, 0.3985, 0.8027], ["O", 0.5548, 0.0073, 0.6729], ["Hf", 0.6328, 0.6236, 0.7582], ["O", 0.7378, 0.775, 0.8495], ["O", 0.2433, 0.1203, 0.7306], ["Hf", 0.6569, 0.0293, 0.9342], ["O", 0.8497, 0.6515, 0.9576], ["O", 0.635, 0.8498, 0.9578], ["Zr", 0.6371, 0.8869, 0.8657], ["Hf", 0.0128, 0.3301, 0.6986], ["Zr", 0.7688, 0.165, 0.7675], ["O", 0.8056, 0.1596, 0.9591], ["Zr", 0.425, 0.1329, 0.9254], ["O", 0.7277, 0.7637, 0.7928], ["Zr", 0.6742, 0.5035, 0.9364], ["O", 0.4673, 0.6978, 0.8512], ["O", 0.2894, 0.9566, 0.8995], ["O", 0.4388, 0.4998, 0.7319], ["O", 0.0455, 0.5059, 0.6749], ["O", 0.534, 0.5388, 0.9606], ["Zr", 0.8897, 0.9347, 0.8137], ["O", 0.3564, 0.4155, 0.8413], ["Zr", 0.6962, 0.0106, 0.6984], ["O", 0.2756, 0.9641, 0.8409], ["Zr", 0.9455, 0.5363, 0.7535], ["O", 0.5999, 0.2445, 0.8372], ["Zr", 0.1573, 0.48, 0.9311], ["O", 0.6079, 0.6098, 0.9054], ["O", 0.4847, 0.4907, 0.6739], ["O", 0.815, 0.5266, 0.9001], ["O", 0.8536, 0.1739, 0.6724], ["O", 0.0842, 0.1137, 0.8418], ["Zr", 0.3259, 0.2985, 0.7007], ["O", 0.3355, 0.0595, 0.7848], ["O", 0.6308, 0.3319, 0.9588], ["O", 0.2874, 0.1962, 0.8966], ["O", 0.7649, 0.0163, 0.8987], ["O", 0.1527, 0.8302, 0.9587], ["O", 0.1534, 0.3, 0.726], ["O", 0.1658, 0.3283, 0.6724], ["O", 0.6197, 0.9972, 0.7915], ["Zr", 0.5466, 0.6178, 0.8232], ["O", 0.5429, 0.3394, 0.905], ["Zr", 0.465, 0.8403, 0.7585], ["O", 0.3475, 0.6786, 0.6731], ["Zr", 0.1372, 0.9909, 0.873], ["O", 0.0554, 0.6587, 0.7907], ["O", 0.0033, 0.7918, 0.8929], ["Zr", 0.1976, 0.6999, 0.7023], ["O", 0.8462, 0.5095, 0.8376], ["O", 0.82, 0.3861, 0.7232], ["O", 0.6586, 0.8276, 0.6733], ["O", 0.2264, 0.2885, 0.7778], ["O", 0.3241, 0.1802, 0.6699], ["Zr", 0.4828, 0.0484, 0.8136], ["Zr", 0.3178, 0.8118, 0.8752], ["O", 0.9194, 0.1043, 0.7852], ["Zr", 0.1777, 0.3033, 0.8191], ["O", 0.9772, 0.9485, 0.6696], ["Zr", 0.0324, 0.6943, 0.9307], ["O", 0.0555, 0.9627, 0.7853], ["O", 0.4859, 0.0225, 0.9569], ["O", 0.3338, 0.8943, 0.7319], ["O", 0.1683, 0.6781, 0.8473], ["O", 0.4588, 0.6446, 0.7809], ["O", 0.3119, 0.1704, 0.9572], ["O", 0.7712, 0.543, 0.7667], ["Zr", 0.501, 0.6634, 0.698], ["O", 0.0173, 0.0434, 0.8972], ["Zr", 0.2627, 0.4783, 0.7563], ["Zr", 0.0406, 0.5112, 0.8238], ["O", 0.5034, 0.9527, 0.8524], ["O", 0.0073, 0.0234, 0.9599], ["O", 0.0288, 0.7002, 0.7249]]}, "definitions": "The barrier for holes is the channel's valence edge less the insulator's, and that for electrons is the insulator's conduction edge less the channel's. By our own rule, the glass's valence edge passes over one filled level for every 20 anions, which in oxides usually puts it 0.2 to 0.7 eV under the highest, and with nitrogen can put it further. Its conduction edge passes over up to as many empty levels that are spread over fewer than ten atoms.", "notes_on_the_results": {"known_limit": "Against 12 measured cases on GaN and SiC, ten of this method's conduction edges were within about 0.8 eV, as often high as low. MgO's was about 3 eV too low, and that of an oxide of Al and Ti 1.5 eV too high. So a change in the barrier for electrons between insulators was no better than predicting none. "}, "run_times": ["r²SCAN and HSE06 on the channel's crystal (4 atoms): 11 s on 16 vCPUs (Intel Xeon).", "melt, quench and vibrations of the glass with PET-MAD, 6 runs (99 atoms): 2,124 to 2,845 s each on 4 vCPUs (AMD EPYC).", "r²SCAN relaxation of the glass in the DFT code, 6 runs (99 atoms): 138 to 307 s each on 16 vCPUs (AMD EPYC).", "levels of the glass in the DFT code, once with HSE06 and twice with dielectric-dependent PBE0, 6 runs (99 atoms): 221 to 571 s each on 16 vCPUs (AMD EPYC, Intel Xeon).", "melt and quench of the insulator on the channel with PET-MAD, 10 runs (282 atoms): 1,167 to 2,170 s each on 16 vCPUs (AMD EPYC, Intel Xeon).", "r²SCAN relaxation of the stack in the DFT code, 10 runs (372 atoms): 311 to 715 s each on 16 vCPUs (AMD EPYC, Intel Xeon)."]}